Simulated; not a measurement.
{"formula": "BaAuGa", "space_group": "P6_3/mmc", "property": "orbital make-up of the electronic states", "method": {"name": "r²SCAN, with Löwdin's projections of the states", "program": "our DFT code", "known_error": "In our tests on 61 crystals, our DFT code and VASP agreed within 0.05 eV on a centre and 1 point on a share nine times in ten, but another choice of orbitals often changes a share by 10 to 60% of itself, and typically moves a centre by 0.1 eV, or by 0.3 for an early metal's d and 0.7 for a metal's p."}, "notes": ["Our DFT code projects the states on free atoms' orbitals, made orthogonal by Löwdin's method, and our own script averages over energy, so counts and shares are approximate.", "A shell's centre is the mean energy of the middle 80% of its filled states, over all its element's atoms, and its marks are the means around their 10% and 90% points. Its count includes its share of the bonds, so a formally empty shell has one too.", "Energies are from the Fermi level, and states are counted down to −12 eV, or −17 for Ba 5p, Ga 4s and Ga 4p. A shell may have gaps between its marks, so its centre is a mean and needn't be a level. Weight in a distant band can pull a mark far out, and the centre too.", "Densities of states are of both spins, and are converged to about 5%, except beside narrow peaks and in dips. Those at the Fermi level are averaged over about 0.1 eV, so beside a steep edge they take in its tail.", "The rest of the states lies in shells that aren't named, such as most elements' outer s, or in no orbital, as between the atoms. Most metals' empty p shells aren't projected on, so their neighbours' counts and shares take in part of that weight.", "The empty d shell of Ba is projected on for the shares, and not for the counts.", "The d shell of Ba is wide enough to take in part of the neighbours' states, so its weight at the Fermi level can be too high.", "These states are calculated without spin–orbit coupling, which would split Au 5d and Ba 5p."], "caution": "The crystal's structure or ground state is in some doubt; see the notes after the results.", "values": {"filled_shells": {"Ba 5p": {"electrons_per_atom": 6.0, "centre_eV": -13.82, "lower_mark_eV": -14.0, "upper_mark_eV": -13.5}, "Au 5d": {"electrons_per_atom": 9.7, "centre_eV": -4.73, "lower_mark_eV": -5.4, "upper_mark_eV": -4.1}, "Ga 4s": {"electrons_per_atom": 1.6, "centre_eV": -6.01, "lower_mark_eV": -7.7, "upper_mark_eV": -2.0}, "Ga 4p": {"electrons_per_atom": 2.7, "centre_eV": -2.02, "lower_mark_eV": -6.3, "upper_mark_eV": -0.2}}, "states_at_the_fermi_level_per_eV_per_atom": 0.5, "mean_states_per_eV_per_atom_in_ranges_from_the_fermi_level": {"−1.5 to 0 eV": 0.5, "−0.3 to 0 eV": 0.62, "0 to 0.3 eV": 0.56, "0 to 1.5 eV": 0.67}, "shares_at_the_fermi_level_percent": {"Ga 4p": 54, "Ba 5d": 28, "Au 5d": 5, "Ga 4s": 2, "the rest": 10}, "states_at_the_fermi_level_per_eV_per_atom_of_its_element": {"Ba 5d": 0.42, "Au 5d": 0.079, "Ga 4s": 0.036, "Ga 4p": 0.81}}, "structure": {"cell": {"a": 4.55, "c": 9.546}, "sites": [["Ba", "2a", 0, 0, 0], ["Au", "2c", "1/3", "2/3", 0.25], ["Ga", "2d", "1/3", "2/3", 0.75]], "relaxed_in": "r²SCAN", "starting_structure": "a calculated one from the Alexandria database"}, "ground_state": {"method": "r²SCAN", "program": "our DFT code", "energy_above_hull_meV_per_atom": 74, "magnetic_order": "antiferromagnetic"}, "notes_on_the_results": {"notes": ["Within 1.5 eV of the Fermi level the density of states, per eV and atom and averaged over about 0.1 eV, is highest (0.93) at +0.50 eV. Within 1.5 eV of the Fermi level it is lowest (0.21) at the lower end of that range.", "The remaining notes are on the crystal's structure and ground state.", "The crystal lies 74 meV per atom above another structure of this formula, one from OQMD in space group P2_13.", "Only some starts reach its moments, and DFT often gives such a metal moments that the real one lacks, so this one's may not be real.", "In its magnetic order, a distortion strains the crystal by up to 0.7%, which is averaged out in the structure that is given."]}, "run_times": {"this_property": ["Our DFT code, r²SCAN single point with density of states, 2 runs (12 atoms, 160 k-points, 882-point k-mesh for the density of states, spin-polarised): 1.8 to 2.0 min each on 16 vCPUs (Intel Xeon).", "Of these, the runs added for the analysis of the shells (methods run: r²SCAN) used 33 vCPU-minutes.", "Of these, the runs added for the analysis of the Fermi level (methods run: r²SCAN) used 29 vCPU-minutes.", "A calculation may also rest on runs that weren't added for it."]}}